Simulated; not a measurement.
{"formula": "Sr2Sn3O8", "space_group": "C2/m", "property": "large polarons", "method": {"name": "r²SCAN, by Fröhlich's model and Feynman's solution of it, from the band masses, the Born charges and the vibrations at Γ", "program": "dft", "known_error": "In our tests on six simple semiconductors and halides, the electrons' coupling lay within 20% of the value that follows from measurements in five (listed by Devreese, arXiv:cond-mat/0004497) and was half of it in CuCl (whose measured phonon we took from memory), and holes, edges of d or f bands and compounds of Pb, Bi or Po weren't tested."}, "notes": ["Spin–orbit coupling is left out. Where an edge is made of the levels of Sn, other than s levels, it can change that carrier's mass severalfold, and the other values change with the mass.", "Masses are in electron masses, at the polar phonons' energy from each band edge, and α is the Fröhlich coupling. The model leaves out short-range forces, which can trap a carrier whatever its α.", "Here k is in the reciprocal vectors of the cell that is given.", "The remaining notes are on the crystal's structure and ground state.", "The gap in r²SCAN is typically 20 to 30% too narrow, by our tests."], "structure": {"cell": {"a": 11.925, "b": 6.432, "c": 5.405, "beta": 110.43}, "sites": [["Sr", "4i", 0.2804, 0, 0.8384], ["Sn", "2a", 0, 0, 0], ["Sn", "4h", 0, 0.2609, 0.5], ["O", "4i", 0.0965, 0, 0.4083], ["O", "4i", 0.3932, 0, 0.5375], ["O", "8j", 0.1012, 0.2183, 0.8915]], "relaxed_in": "r²SCAN", "starting_structure": "a guess, made by putting other elements into a structure that a learned potential had relaxed, and scaling its cell"}, "values": {"electron_frohlich_coupling": 1.65, "electron_polaron_binding_meV": 105, "electron_polaron_mass_m_e": 0.5, "hole_frohlich_coupling": 7.23, "hole_polaron_binding_meV": null, "hole_polaron_mass_m_e": null, "mean_longitudinal_polar_phonon_meV": 62}, "ground_state": {"method": "r²SCAN", "program": "dft", "energy_above_hull_meV_per_atom": 20, "magnetic_order": "none"}, "notes_on_the_results": {"notes": ["ε∞ is 3.41 and ε₀ is 8.83, and 1/ε∞ − 1/ε₀, as a mean over directions, is 0.180. The longitudinal polar modes that screen most lie between 27 and 79 meV.", "Electrons, at Γ: the conductivity mass is 0.37, and α uses ⟨√m⟩² = 0.37. Summed over the polar modes, α is 1.65, and with a mean phonon of 62 meV the length √(ħ/2mω) is 12.9 Å. The polaron is bound by 105 meV, and its mass is 0.50.", "Holes, at a point near k = (0.06, 0.52, 0.01): the conductivity mass is 4.5, and α uses ⟨√m⟩² = 6.8. Summed over the polar modes, α is 7.23, and with a mean phonon of 61 meV the length √(ħ/2mω) is 3.0 Å. The polaron is bound by 514 meV, and its mass is 430. With the band's anisotropy, the coupling is taken to add to the polaron's mass as α = 9.72 would in a round band. By direction and band, the masses run from about 2.1 to 61 or more, so one mass stands for them only roughly. The polaron's binding and mass count as no value, since so strongly coupled a carrier may well trap itself and hop, which a large polaron's model doesn't describe. Another valley at the zone-boundary point k = (1, 0, −0.5), 0.05 eV further from the gap, is left out."]}, "run_times": {"this_property": ["r²SCAN DFPT Γ-point phonons, permittivity and Born charges with their ground state (13 atoms, 48 k-points, further k-points of its own for the field's response): 25 s on 16 vCPUs (AMD EPYC).", "r²SCAN single point with band energies, 2 runs (13 atoms, 48 k-points): 8 s (bands at 105 k-points) and 18 s (bands at 393 k-points) on 16 vCPUs (AMD EPYC).", "r²SCAN single point with band energies, 4 runs (13 atoms, 48 k-points): from 6 s (bands at 1 k-point) to 8 s (bands at 15 k-points) on 4 vCPUs (AMD EPYC), summing to 30 s.", "Together these used 16 vCPU-minutes."]}}